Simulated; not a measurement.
{"formula": "V5Fe4Zn", "space_group": "P4/mmm", "property": "magnetocrystalline anisotropy and orbital moments", "method": {"name": "r²SCAN with spin–orbit coupling, in the projected form, by second variation, summed by tetrahedra", "program": "dft", "known_error": "On 20 ferromagnetic metals in our tests, given their measured structures and orders, it had the measured easy direction for 16 and the anisotropy constant within a factor of two for 10, but another order can reverse its sign. r²SCAN has no unique form for spins that can tilt. On 60 random magnets with small cells, in the DFT code but with smearing, older PAW data and coarser k-meshes, the spin–orbit part in its multicollinear form, which we trust less, differed from the projected form's by a median of 21%, and had the other sign for 6. In the projected form, second variation came within 10% of self-consistent runs for 56 of the 58 of those that had both."}, "notes": ["The anisotropy is for 0 K, and includes the dipolar energy. We haven't tested the orbital moments against measurements.", "The remaining notes are on the crystal's structure and ground state.", "r²SCAN puts the magnetic metals Cr, Fe and Co too low in energy beside many of their compounds, so one that has been made can seem unstable, most of all where that element is among its competing phases.", "r²SCAN can give a metal moments that are too large, or that the real one lacks, and can choose the wrong order.", "r²SCAN's large moments on V made several metals' volumes over 5% too large in our tests."], "structure": {"cell": {"a": 2.975, "c": 14.88}, "sites": [["V", "1a", 0, 0, 0], ["V", "2g", 0, 0, 0.1968], ["V", "2g", 0, 0, 0.3898], ["Fe", "2h", 0.5, 0.5, 0.1003], ["Fe", "2h", 0.5, 0.5, 0.3004], ["Zn", "1d", 0.5, 0.5, 0.5]], "relaxed_in": "r²SCAN", "starting_structure": "a calculated one from the Alexandria database"}, "values": {"anisotropy_constant_MJ_per_m3": 0.16, "anisotropy_energy_meV_per_magnetic_atom": 0.015, "easy_axis": "c", "direction_is_clear_of_the_k_point_error": true, "orbital_moments_μB": {"spins along c": {"V1": -0.029, "V2": -0.028, "V3": -0.027, "Fe1": 0.042, "Fe2": 0.039}, "spins along a": {"V1": -0.029, "V2": -0.028, "V3": -0.027, "Fe1": 0.043, "Fe2": 0.038}}}, "ground_state": {"method": "r²SCAN", "program": "dft", "energy_above_hull_meV_per_atom": 68, "magnetic_order": "antiferromagnetic"}, "notes_on_the_results": {"notes": ["In the calculated order, spins are opposed in all of the Fe2–V3 pairs at 2.49 Å and in all of the Fe1–V2 pairs at 2.55 Å. An element's sites are numbered as they come in the structure. The real crystal's pattern can be another.", "Spin–orbit coupling is added to the collinear state by second variation. In r²SCAN the spin moments within atomic spheres are V1 ±1.65, V2 ±1.64, V3 ±1.73, Fe1 ±2.59, Fe2 ±2.47 μB. The magnetic atoms are taken to be those of V1, V2, V3, Fe1 and Fe2.", "The easy axis is c. Spins at right angles to it, along a, cost 0.0149 meV per magnetic atom more, so K = 0.163 MJ/m³, to within about 0.011 from the k-points and how they are summed.", "In meV per magnetic atom, the energy along a less that along c is made of +0.0214 from spin–orbit coupling in second variation with smearing, −0.0021 from removing the smearing and −0.0045 from the dipolar fields between the atoms (without a sample's shape). Half the change in each element's spin–orbit energy is V +0.0096, Fe +0.0115, Zn +0.0002. That splits what two elements cause together equally between them, and would add up to the first part if second order were exact.", "Orbital moments are means over a site's atoms, projected on orthogonalised (Löwdin) atomic orbitals, in second variation, and positive where parallel to the atom's spin.", "The dipolar part is summed over the spin density of the run without spin–orbit coupling. It leaves out each atom's field on itself, taking an atom to be all the points that lie nearest to it.", "In its projected form, r²SCAN sees the spin density only along the direction that is being tested, so a tilt of the spins away from that direction has no exchange field.", "The finest k-mesh has 1,296 points. The directions' energies are summed on it by tetrahedra, which have no smearing but converge more slowly with the k-mesh. The density, the spin and orbital moments and the elements' shares have a Gaussian smearing of 0.1 eV. The PAW data and the cutoff, of 561 eV, are the defaults of the DFT code."]}, "run_times": {"this_property": ["r²SCAN single point (20 atoms, 162 k-points, spin-polarised): 21 s on 8 vCPUs (Intel Xeon).", "NumPy and SciPy, dipolar sum over the spin density: 5 s on 8 vCPUs (Intel Xeon).", "r²SCAN single point with force-theorem magnetic anisotropy, continued from the converged state, 2 runs (20 atoms, 162 k-points, spin-polarised): 1.8 min and 5.0 min (1,296-point k-mesh for the non-self-consistent bands) on 8 vCPUs (Intel Xeon).", "Together these used 58 vCPU-minutes."]}}